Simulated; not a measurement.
{"formula": "AgSbCl6", "space_group": "P4_2/m", "property": "electric field gradients and quadrupole couplings", "method": {"name": "r²SCAN+rVV10", "program": "dft", "known_error": "In our tests on 74 crystals, 83 quadrupole couplings of various elements lay typically 10% from the measured ones, and within 25% four times in five, though small ones can be far off."}, "notes": ["The gradients are for atoms at rest. Vzz is the tensor's principal value of largest size. A coupling is the size of eQVzz/h, for the isotope's tabulated quadrupole moment Q (Stone, IAEA, INDC(NDS)-0833, 2021). A site's number counts its element's sites in the structure's order.", "Spin–orbit coupling is left out, which can move the gradients at and beside Sb. In our tests it moved some heavy elements' by next to nothing, and Bi's in Bi₂Se₃ by over half.", "The remaining notes are on the crystal's structure and ground state.", "r²SCAN+rVV10 puts Cu's and Ag's filled d levels too high, so such a compound's gap is typically 1 to 2 eV too narrow, and can close."], "values": {"sites": {"Ag": {"Vzz_1e21_V_per_m2": 3.81, "asymmetry": 0.0}, "Sb": {"Vzz_1e21_V_per_m2": -3.07, "asymmetry": 0.07, "isotope": "121Sb", "quadrupole_coupling_size_MHz": 40.3, "highest_NQR_line_MHz": 12.1}, "Cl1": {"Vzz_1e21_V_per_m2": 25.0, "asymmetry": 0.07, "Vzz_axis": "at right angles to c (towards a neighbouring Sb)", "isotope": "35Cl", "quadrupole_coupling_size_MHz": 49.5, "highest_NQR_line_MHz": 24.8}, "Cl2": {"Vzz_1e21_V_per_m2": 22.8, "asymmetry": 0.32, "Vzz_axis": "towards a neighbouring Sb", "isotope": "35Cl", "quadrupole_coupling_size_MHz": 45.0, "highest_NQR_line_MHz": 22.9}}}, "structure": {"cell": {"a": 6.114, "c": 10.81}, "sites": [["Ag", "2e", 0, 0, 0.25], ["Sb", "2c", 0, 0.5, 0], ["Cl", "4j", 0.2385, 0.1928, 0], ["Cl", "8k", 0.2231, 0.6662, 0.1575]], "relaxed_in": "r²SCAN+rVV10", "starting_structure": "a calculated one, made by putting other elements into a structure from the Materials Project or the Crystallography Open Database and relaxing it with the learned potential PET-OMat"}, "ground_state": {"method": "r²SCAN+rVV10", "program": "dft", "energy_above_hull_meV_per_atom": 0, "magnetic_order": "none"}, "notes_on_the_results": {"notes": ["By Löwdin's projections, Cl1's p orbital along the axis of Vzz holds 1.50 electrons, and the two across it 1.94 each on average; Cl2's p orbital along the axis of Vzz holds 1.53 electrons, and the two across it 1.93 each on average. These counts move charge from anions to cations, so they compare only between sites with like neighbours, and to about 0.03 electron. In our tests such counts followed large changes of a gradient, but not always those of about 10%."]}, "run_times": {"this_property": ["r²SCAN+rVV10 single point with electric field gradients (16 atoms, 100 k-points): 9 s on 16 vCPUs (Intel Xeon).", "r²SCAN+rVV10 single point (16 atoms, 100 k-points): 16 s on 16 vCPUs (Intel Xeon).", "Together these used 6.7 vCPU-minutes."]}}